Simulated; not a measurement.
{"formula": "BiGeF7", "space_group": "P2_1", "property": "Seebeck coefficient against doping and temperature", "of": {"carriers": "electrons"}, "method": {"name": "Boltzmann equation at a constant relaxation time, on HSE06's bands with spin–orbit coupling, as our own script fitted them to its levels and r²SCAN's", "program": "The DFT code and BoltzTraP2 26.3.1", "known_error": "In our only tests with gaps over 1 eV in r²SCAN, on three oxides and TiCoSb, whose gaps reach 2.2 eV, it fell short of all 14 measured coefficients, typically by a third."}, "notes": ["BoltzTraP2 interpolated the bands from 225 k-points that symmetry leaves distinct, and misses further points near the edges by about 1 meV.", "Each mass is that of one parabolic band with as many electrons and the same conductivity or Seebeck coefficient.", "The values without an axis are for grains of all orientations side by side. In so low a symmetry the axes are the conductivity's principal ones, which are found anew at each doping and temperature.", "While one sign of carrier conducts, the coefficient depends on how the relaxation time changes with energy, and not on its length. The second set of values has scattering in proportion to the density of states, which in doped crystals missed measurements by more, nearly always falling short, and sometimes had the wrong sign.", "The highest power factor is sought among the dopings of 10¹⁷ to 10²¹ per cm³ that give the coefficient the carriers' own sign, and leave the Fermi level within 0.5 eV of the gap.", "Doping only moves the Fermi level in the static crystal's bands, which is crude at 10²¹ per cm³. Phonon drag and polarons are left out, and whether the crystal can be so doped or so heated isn't calculated.", "The remaining notes are on the crystal's structure and ground state.", "Without spin–orbit coupling, the gap in r²SCAN of a compound of Pb, Bi or Po can be far wider than the real one, as it is in PbTe and Bi₂Te₃.", "With spin–orbit coupling a gap in r²SCAN is usually too narrow, so it needn't be nearer the real one than the gap without."], "values": {"net_doping_per_cm3": [1e+18, 1e+19, 1e+20, 1e+21], "seebeck_coefficient_microvolt_per_K": {"300 K": [-511, -315, -141, -59], "600 K": [-633, -436, -248, -111], "900 K": [-706, -508, -314, -146]}, "seebeck_coefficient_with_scattering_by_density_of_states_microvolt_per_K": {"300 K": [-443, -248, -72, -8], "600 K": [-547, -350, -159, -36], "900 K": [-618, -420, -227, -77]}, "seebeck_coefficient_by_axis_microvolt_per_K": {"best conducting": {"300 K": [-526, -331, -162, -71], "600 K": [-657, -460, -271, -119], "900 K": [-722, -524, -329, -151]}, "second": {"300 K": [-497, -300, -118, -55], "600 K": [-598, -401, -212, -112], "900 K": [-701, -503, -310, -149]}, "third": {"300 K": [-505, -310, -132, -21], "600 K": [-623, -426, -237, -82], "900 K": [-672, -474, -281, -128]}}, "conductivity_over_relaxation_time_1e18_per_ohm_m_s": {"300 K": [0.021, 0.21, 1.8, 7.6], "600 K": [0.013, 0.13, 1.1, 7.3], "900 K": [0.0091, 0.091, 0.87, 6.8]}, "conductivity_over_relaxation_time_by_axis_1e18_per_ohm_m_s": {"best conducting": {"300 K": [0.026, 0.26, 2.3, 14], "600 K": [0.019, 0.19, 1.8, 13], "900 K": [0.015, 0.15, 1.4, 12]}, "second": {"300 K": [0.02, 0.2, 1.6, 4.9], "600 K": [0.0099, 0.098, 0.85, 4.9], "900 K": [0.0065, 0.065, 0.62, 4.7]}, "third": {"300 K": [0.017, 0.16, 1.4, 3.8], "600 K": [0.0093, 0.092, 0.83, 3.8], "900 K": [0.006, 0.06, 0.56, 3.5]}}, "fermi_level_above_the_conduction_band_bottom_eV": {"300 K": [-0.09, -0.03, 0.05, 0.17], "600 K": [-0.26, -0.14, -0.01, 0.15], "900 K": [-0.45, -0.27, -0.09, 0.12]}, "conductivity_mass_in_electron_masses": {"300 K": [1.4, 1.4, 1.6, 3.7], "600 K": [2.2, 2.3, 2.5, 3.8], "900 K": [3.1, 3.1, 3.2, 4.2]}, "seebeck_mass_in_electron_masses": {"300 K": [1.1, 1.2, 1.2, 2.0], "600 K": [1.5, 1.5, 1.6, 2.0], "900 K": [1.7, 1.7, 1.8, 2.0]}, "highest_power_factor_over_relaxation_time_1e10_W_per_m_K2_s": {"300 K": 3.5, "600 K": 9.2, "900 K": 15}, "doping_at_that_power_factor_per_cm3": {"300 K": 9e+19, "600 K": 6e+20, "900 K": 9e+20}, "seebeck_coefficient_at_that_power_factor_microvolt_per_K": {"300 K": -151, "600 K": -132, "900 K": -156}, "gap_of_these_bands_eV": 5.36}, "structure": {"cell": {"a": 5.972, "b": 5.356, "c": 8.046, "beta": 100.42}, "sites": [["Bi", "2a", 0.1673, 0, 0.1833], ["Ge", "2a", 0.3004, 0.0203, 0.7191], ["F", "2a", 0.0474, 0.8403, 0.7177], ["F", "2a", 0.0884, 0.6513, 0.0335], ["F", "2a", 0.1323, 0.3064, 0.7168], ["F", "2a", 0.2492, 0.0163, 0.4943], ["F", "2a", 0.357, 0.039, 0.9489], ["F", "2a", 0.4523, 0.7126, 0.2842], ["F", "2a", 0.4762, 0.7482, 0.732]], "relaxed_in": "r²SCAN", "starting_structure": "a guess, made by putting other elements into another crystal's structure, and relaxing or resizing it with learned potentials"}, "ground_state": {"method": "r²SCAN", "program": "dft", "energy_above_hull_meV_per_atom": 0, "magnetic_order": "none"}, "notes_on_the_results": {"notes": ["The bands are r²SCAN's, corrected by a fit to HSE06's own levels at 38 k-points. Near the edges the fit misses a point that is left out of it by about 3 meV, on average.", "The bands have a gap of 5.36 eV, against a gap of 4.51 eV in r²SCAN with spin–orbit coupling.", "Within 0.3 eV of their bottom, the conduction bands have minima at a point near k = (0.4, 0, −0.23) (2 valleys, in one spin–orbit branch) and at a point near k = (0, 0.35, 0.5) (2 valleys, in one spin–orbit branch, 0.24 eV higher). Here k is in the reciprocal axes of the conventional cell. Valleys with a barrier of under 15 meV between them count as one. Where the coupling parts the spins, a valley that is named for a point may lie beside it."]}, "run_times": {"this_property": ["r²SCAN+SOC single point with band energies, 6 runs (18 atoms, 36 k-points): from 16 s (bands at 8 k-points) to 75 s (bands at 68 k-points) on 16 vCPUs (AMD EPYC), summing to 3.9 min.", "Gaussian-process model of a hybrid's correction to the bands, 3 runs: 1 to 2 s each on 4 vCPUs (Intel Xeon), summing to 4 s.", "HSE06+SOC single point with band energies, 3 runs (18 atoms, 18 k-points, light settings): from 2.7 min (bands at 9 k-points) to 2.9 min (bands at 12 k-points) on 16 vCPUs (AMD EPYC), summing to 8.4 min.", "BoltzTraP2, band interpolation and Boltzmann transport (18 atoms, 8 bands, 225 irreducible k-points): 5 s on 4 vCPUs (Intel Xeon).", "BoltzTraP2, band interpolation and search for valleys (18 atoms, 8 bands, 225 irreducible k-points): 2 s on 4 vCPUs (Intel Xeon).", "Together these used 3.3 vCPU-hours."]}}